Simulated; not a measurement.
{"formula": "NaOH", "space_group": "P2_1/m", "property": "effective masses", "method": {"name": "r²SCAN+rVV10 without spin–orbit coupling or phonons, as the bare bands' conductivity masses, averaged over each edge's carriers at 300 K", "program": "The DFT code and BoltzTraP2 26.3.1", "known_error": "In our tests against HSE06 with spin–orbit coupling, r²SCAN's mean masses were 8% off for the electrons of 12 semiconductors and 13% off for the holes of nine, which were mostly too light."}, "notes": ["A carrier's mass is the harmonic mean over directions.", "The distance to the next band is the least at one k-point, among the states within 0.1 eV of the edge.", "The remaining notes are on the crystal's structure and ground state.", "The gap in r²SCAN+rVV10 is typically 20 to 30% too narrow, by our tests."], "structure": {"cell": {"a": 3.328, "b": 3.47, "c": 5.14, "beta": 101.31}, "sites": [["Na", "2e", 0.1919, 0.25, 0.301], ["O", "2e", 0.2914, 0.25, 0.758], ["H", "2e", 0.5072, 0.25, 0.9131]], "relaxed_in": "r²SCAN+rVV10", "starting_structure": "a calculated one from the Materials Project"}, "values": {"electron_mass_mₑ": 0.47, "electron_masses_by_direction_mₑ": {"along b": 0.45, "at 10° from [10−1]": 0.46, "at 14° from [101]": 0.53}, "electron_density_of_states_mass_mₑ": 0.47, "effective_density_of_conduction_states_at_300_K_per_cm3": 8.1e+18, "conduction_bottom_at": "Γ", "distance_to_the_next_conduction_band_eV": "over 5", "hole_mass_mₑ": 2.2, "hole_masses_by_direction_mₑ": {"along b": 0.88, "at 12° from the normal to the ab plane": 4.9, "at 12° from a": 24}, "hole_density_of_states_mass_mₑ": 4.2, "effective_density_of_valence_states_at_300_K_per_cm3": 2.2e+20, "valence_top_at": "Γ", "distance_to_the_next_valence_band_eV": 0.11}, "ground_state": {"method": "r²SCAN+rVV10", "program": "dft", "energy_above_hull_meV_per_atom": 10, "magnetic_order": "none"}, "notes_on_the_results": {"notes": ["Electrons, whose edge lies at Γ: 0.45 mₑ along b, 0.46 at 10° from [10−1] and 0.53 at 14° from [101], with a harmonic mean of 0.47. Their density-of-states mass, with all bands and valleys, is 0.47 mₑ. At the edge's own wavevector, the next band lies 5.55 eV higher. Among the states within 0.1 eV of the edge, that vertical distance falls to about 5.42 eV.", "The remaining notes are on the crystal's structure and ground state.", "The crystal lies 10 meV per atom above another structure of this formula, one from the Materials Project in space group Pbcm."]}, "run_times": {"this_property": ["r²SCAN+rVV10 single point with band energies, 5 runs (6 atoms, 168 k-points): from 7 s (bands at 320 k-points) to 10 s (bands at 257 k-points) on 4 vCPUs (AMD EPYC), summing to 44 s.", "BoltzTraP2, band interpolation and Boltzmann transport (6 atoms, 4 bands, 763 irreducible k-points): 29 s on 4 vCPUs (AMD EPYC).", "Together these used 4.9 vCPU-minutes."]}}